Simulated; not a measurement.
{"material": "amorphous SiO₂/largely crystalline HfO₂ with an oxide layer of 50% Lu and 50% Nb, at 3.6×10¹⁴ cations/cm²", "family": "thinner and thicker dipole layers between amorphous silica and largely crystalline hafnia", "design": {"dopant": "Lu", "codopant": "Nb", "share": 50, "cations": 4}, "added_cations_1e14_per_cm2": {"Lu": 1.81, "Nb": 1.81}, "method": "Learned potentials made this structure. NEP89 quenched the two films, and PET-MAD relaxed them, and then, with every mass set to 25 u, melted the middle of the stack at 5000 K, held it at 3200 K for 4.5 ps, cooled it to 1400 K in 9 ps and then to 100 K, and relaxed it. r²SCAN at 500 eV (PAW, Γ point, dipole correction) then relaxed it for up to 12 steps, towards 0.12 eV/Å. Atoms tagged 0 stayed where the potentials put them, and those tagged 2 moved as one body. The undoped stacks' and crystalline oxides' values were calculated beforehand in the DFT code, with the same PAW files. A threshold shift is the vacuum step of a blank, which is the same stack with a layer of HfO₂, less this stack's. The blank's layer has as many cations as this one. What HSE06 adds to the blank is taken from a blank with eight. No cell was tested for whether bonds still join the silica to the hafnia.", "check_against_measurements": "At this dose the method failed its check. With La, Al and Y, mean shifts from the blank were 0.165 V off, where predicting no shift gives 0.166, though the three came out in the measured order. From the stack with no layer, which wasn't the check's zero, they were 0.05 V off. The measured values were interpolated or scaled from other doses, and the other elements and quantities are unchecked at this one. No measured shift was compared for Lu. No measured shift was compared for Nb.", "limits": "There is no silicon channel, gate metal or fixed charge, and the layer was put at the interface by hand. The potentials have no explicit long-range electrostatics. PET-MAD's energies favour large dipoles more than r²SCAN's do, so it probably exaggerates differences between layers. The slab's free faces can set its gap. The melt's height is fixed by an assumed volume for each oxide, which the added thickness mostly repeats.", "note": "This is one small glass. Its step scatters from glass to glass by 0.6 to 1.2 V, depending on the layer, so only the mean of many is a prediction. A state's shares are as the DFT code divides it among the atoms, and another division would give other shares.", "zero_of_the_shifts": "The blank only adds HfO₂ to HfO₂, which should shift nothing, yet its vacuum step lies 0.21 ± 0.05 V from that of the stack with no layer, for an unknown cause. So the zero of these shifts is unsure by about that much, and those from the blank were mostly more negative than the measured ones. This layer's mean shift is negative from the blank and positive from the stack with no layer, so the calculation doesn't show which way it moves a threshold.", "threshold_shift_of_all_cells_V": {"mean": -0.045, "standard_error": 0.076, "cells": 127, "mean_from_the_stack_with_no_layer": 0.175}, "r2SCAN": {"vacuum_step_hafnia_less_silica_eV": 0.126, "slab_gap_eV": 3.553, "highest_filled_state_shares": {"O": 0.95, "Si": 0.0, "Hf": 0.05, "Nb": 0.0, "Lu": 0.0}, "lowest_empty_state_shares": {"O": 0.36, "Si": 0.02, "Hf": 0.06, "Nb": 0.55, "Lu": 0.01}, "threshold_shift_V": -2.046, "largest_force_left_eV_per_angstrom": 0.097, "dopants": {"Lu": {"effective_coordination_number": 4.55, "oxygen_bond_angstrom": 2.171, "share_of_its_oxygens_on_Si": 0.22, "share_of_its_oxygens_on_Hf": 0.67}, "Nb": {"effective_coordination_number": 3.91, "oxygen_bond_angstrom": 1.868, "share_of_its_oxygens_on_Si": 0.0, "share_of_its_oxygens_on_Hf": 0.75}}, "Si_O_Si_bridges": 46, "oxygens_on_one_Si": 4, "O_O_bonds": 0}, "structure_from_the_learned_potentials": {"cell_angstrom": [10.5, 10.5, 28.0], "elements": "O O O O O O O O Si O Si O O O Si O Si O O Si O Si O O Si Si Si O O O Si O O O Si O Si O O O Si O O O O O O O O Si Si Si Si O Si O O O O Si O O Si O Si O Si O O O Si Si Hf O O Hf Hf O O O O Hf O O O O O Hf O Hf O O O O Hf O O Hf O Hf O Hf O O O O O O Hf O O O O Hf Hf Hf O Hf O O Hf O O O Hf O Hf O O O Hf Hf O O Hf O Hf O O O Hf O Hf O O O O O O O O Nb Nb Lu O Lu", "tags": "001010101101101100101000000111100101010101101000101000101111001110101011212122221212212111121121211212122211222212112122112122122122112111121211111111111111", "positions_angstrom": [[5.346, 7.885, 5.525], [6.791, 5.822, 5.926], [7.466, 9.962, 10.401], [0.037, 2.566, 6.741], [6.263, 6.01, 12.11], [3.437, 4.273, 8.16], [8.653, 5.746, 13.069], [1.665, 0.792, 5.773], [3.7, 8.968, 11.208], [7.571, 1.965, 10.285], [1.586, 2.216, 6.535], [7.716, 5.039, 10.311], [0.066, 8.508, 10.552], [2.336, 8.826, 7.272], [8.111, 0.644, 9.477], [1.833, 3.621, 10.006], [7.77, 0.373, 6.374], [4.191, 5.452, 5.902], [7.569, 3.512, 12.39], [1.474, 7.513, 7.748], [5.376, 2.308, 11.932], [8.383, 5.905, 6.195], [7.542, 0.557, 7.97], [5.347, 9.317, 7.722], [9.937, 8.491, 5.985], [5.214, 8.133, 8.836], [2.143, 9.734, 5.911], [2.848, 2.052, 12.343], [3.908, 8.523, 9.683], [4.07, 0.029, 11.269], [10.442, 10.09, 10.924], [5.153, 6.782, 7.921], [8.458, 3.424, 8.061], [2.827, 10.284, 13.75], [2.932, 2.97, 8.975], [4.815, 8.288, 12.223], [5.375, 6.476, 6.324], [7.362, 8.39, 12.41], [8.534, 5.994, 7.821], [2.339, 8.224, 11.65], [9.028, 3.075, 6.563], [7.214, 0.752, 12.645], [10.09, 4.841, 9.45], [8.937, 9.77, 6.075], [1.018, 5.946, 11.389], [9.098, 7.178, 5.449], [3.725, 9.862, 5.47], [1.899, 6.135, 6.968], [9.736, 0.424, 9.682], [8.52, 4.809, 8.931], [6.167, 7.539, 11.652], [2.922, 4.879, 6.729], [5.168, 9.394, 6.093], [10.449, 7.977, 7.44], [7.854, 9.881, 11.985], [0.84, 8.941, 5.206], [6.249, 7.729, 10.042], [1.28, 0.236, 11.523], [9.423, 10.092, 12.177], [1.91, 0.846, 12.956], [6.382, 10.398, 5.66], [2.355, 1.893, 7.922], [1.258, 7.421, 10.738], [4.021, 2.207, 9.844], [6.948, 2.158, 11.776], [8.192, 1.866, 5.866], [4.04, 1.65, 11.354], [2.261, 3.598, 5.938], [1.763, 7.106, 9.258], [8.988, 4.465, 5.711], [0.613, 4.486, 10.635], [7.653, 5.11, 11.989], [3.777, 2.429, 22.368], [10.366, 7.357, 15.368], [2.488, 4.182, 22.738], [5.806, 7.674, 16.964], [1.111, 4.181, 21.269], [10.489, 9.431, 20.972], [7.769, 5.924, 20.778], [7.763, 9.426, 20.777], [1.323, 2.308, 17.046], [3.773, 9.429, 22.369], [5.997, 7.851, 14.943], [5.242, 5.93, 20.971], [4.927, 7.679, 22.79], [9.404, 2.881, 17.81], [2.515, 9.429, 20.786], [10.389, 7.461, 17.489], [8.174, 0.94, 16.815], [7.836, 6.062, 18.64], [8.983, 0.687, 19.195], [7.733, 7.678, 22.73], [0.375, 4.301, 15.034], [9.557, 5.53, 17.728], [1.11, 7.682, 21.27], [5.782, 0.561, 15.155], [2.482, 0.679, 22.74], [5.37, 0.505, 17.24], [1.548, 5.874, 16.899], [3.779, 5.929, 22.366], [3.078, 7.451, 14.545], [6.362, 4.181, 21.264], [4.292, 6.466, 17.724], [10.174, 7.682, 22.794], [4.929, 4.18, 22.791], [2.485, 7.682, 22.742], [10.013, 9.482, 17.458], [1.33, 4.224, 19.014], [9.022, 9.429, 22.361], [2.519, 5.933, 20.785], [10.491, 2.432, 20.972], [5.238, 9.432, 20.974], [6.893, 4.207, 19.116], [9.024, 2.43, 22.362], [8.152, 9.332, 18.695], [4.208, 8.949, 14.577], [4.925, 0.681, 22.793], [2.557, 2.346, 18.706], [7.732, 0.682, 22.726], [10.172, 0.68, 22.79], [10.335, 0.934, 17.767], [8.39, 9.626, 14.553], [7.735, 4.183, 22.739], [6.557, 7.626, 19.079], [6.355, 0.681, 21.261], [7.766, 2.438, 20.778], [0.349, 4.116, 17.143], [10.494, 5.932, 20.977], [10.176, 4.179, 22.792], [3.747, 1.001, 18.106], [1.108, 0.681, 21.268], [9.023, 5.928, 22.364], [4.192, 4.303, 15.761], [8.513, 2.285, 14.488], [6.358, 7.681, 21.26], [8.109, 7.534, 16.874], [2.65, 5.94, 18.67], [1.195, 0.863, 19.175], [4.311, 9.216, 16.525], [2.517, 2.427, 20.786], [10.068, 3.136, 13.672], [5.239, 2.432, 20.973], [7.634, 2.312, 18.653], [9.172, 7.644, 19.161], [3.839, 4.027, 18.595], [6.641, 9.467, 17.353], [10.432, 3.63, 11.808], [0.729, 1.561, 13.788], [6.413, 0.726, 19.102], [6.047, 2.563, 17.208], [1.364, 7.46, 18.962], [7.658, 0.703, 15.065], [5.159, 4.336, 17.199], [1.482, 6.235, 14.81], [6.569, 5.641, 16.95], [8.256, 7.485, 14.701]]}, "structure_after_r2SCAN": {"cell_angstrom": [10.5, 10.5, 28.0], "elements": "O O O O O O O O Si O Si O O O Si O Si O O Si O Si O O Si Si Si O O O Si O O O Si O Si O O O Si O O O O O O O O Si Si Si Si O Si O O O O Si O O Si O Si O Si O O O Si Si Hf O O Hf Hf O O O O Hf O O O O O Hf O Hf O O O O Hf O O Hf O Hf O Hf O O O O O O Hf O O O O Hf Hf Hf O Hf O O Hf O O O Hf O Hf O O O Hf Hf O O Hf O Hf O O O Hf O Hf O O O O O O O O Nb Nb Lu O Lu", "tags": "001010101101101100101000000111100101010101101000101000101111001110101011212122221212212111121121211212122211222212112122112122122122112111121211111111111111", "positions_angstrom": [[5.346, 7.885, 5.525], [6.791, 5.822, 5.926], [7.404, 9.879, 10.418], [0.037, 2.566, 6.741], [6.122, 5.887, 12.039], [3.437, 4.273, 8.16], [8.501, 5.71, 13.033], [1.665, 0.792, 5.773], [3.648, 8.96, 11.164], [7.467, 1.89, 10.278], [1.586, 2.216, 6.535], [7.665, 4.987, 10.282], [-0.052, 8.417, 10.573], [2.336, 8.826, 7.272], [8.036, 0.565, 9.5], [1.811, 3.611, 9.993], [7.77, 0.373, 6.374], [4.191, 5.452, 5.902], [7.556, 3.424, 12.355], [1.474, 7.513, 7.748], [5.286, 2.334, 11.96], [8.383, 5.905, 6.195], [7.542, 0.557, 7.97], [5.347, 9.317, 7.722], [9.937, 8.491, 5.985], [5.214, 8.133, 8.836], [2.143, 9.734, 5.911], [2.741, 1.978, 12.332], [3.888, 8.538, 9.637], [4.066, 0.006, 11.268], [10.335, 10.009, 10.912], [5.153, 6.782, 7.921], [8.458, 3.424, 8.061], [2.638, 10.158, 13.648], [2.932, 2.97, 8.975], [4.709, 8.197, 12.175], [5.375, 6.476, 6.324], [7.258, 8.263, 12.373], [8.534, 5.994, 7.821], [2.275, 8.241, 11.579], [9.028, 3.075, 6.563], [7.035, 0.659, 12.598], [10.073, 4.843, 9.462], [8.937, 9.77, 6.075], [0.99, 5.91, 11.385], [9.098, 7.178, 5.449], [3.725, 9.862, 5.47], [1.899, 6.135, 6.968], [9.654, 0.348, 9.667], [8.52, 4.809, 8.931], [6.056, 7.437, 11.628], [2.922, 4.879, 6.729], [5.168, 9.394, 6.093], [10.449, 7.977, 7.44], [7.754, 9.778, 12.031], [0.84, 8.941, 5.206], [6.21, 7.666, 10.031], [1.184, 0.192, 11.429], [9.322, 10.048, 12.174], [1.768, 0.77, 12.89], [6.382, 10.398, 5.66], [2.355, 1.893, 7.922], [1.193, 7.386, 10.737], [3.99, 2.188, 9.86], [6.841, 2.088, 11.762], [8.192, 1.866, 5.866], [3.969, 1.624, 11.374], [2.261, 3.598, 5.938], [1.726, 7.107, 9.257], [8.988, 4.465, 5.711], [0.585, 4.449, 10.652], [7.55, 5.042, 11.945], [3.228, 2.141, 22.302], [9.982, 7.176, 15.371], [1.939, 3.894, 22.672], [5.349, 7.406, 16.901], [0.562, 3.893, 21.202], [9.94, 9.144, 20.906], [7.22, 5.636, 20.712], [7.214, 9.138, 20.711], [0.798, 2.036, 16.987], [3.224, 9.141, 22.303], [5.626, 7.613, 14.865], [4.693, 5.642, 20.905], [4.379, 7.391, 22.724], [8.886, 2.622, 17.774], [1.966, 9.142, 20.72], [9.922, 7.198, 17.489], [7.662, 0.695, 16.747], [7.338, 5.771, 18.588], [8.444, 0.417, 19.131], [7.184, 7.39, 22.664], [-0.042, 4.084, 14.994], [9.056, 5.278, 17.642], [0.562, 7.394, 21.204], [5.393, 0.313, 15.037], [1.934, 0.392, 22.674], [4.902, 0.251, 17.138], [1.089, 5.597, 16.873], [3.23, 5.641, 22.3], [2.674, 7.234, 14.381], [5.813, 3.893, 21.197], [3.814, 6.189, 17.663], [9.625, 7.394, 22.728], [4.38, 3.892, 22.725], [1.936, 7.394, 22.676], [9.491, 9.211, 17.434], [0.812, 3.94, 18.95], [8.473, 9.141, 22.295], [1.97, 5.645, 20.719], [9.942, 2.144, 20.906], [4.689, 9.144, 20.907], [6.351, 3.934, 19.043], [8.475, 2.143, 22.296], [7.654, 9.039, 18.66], [3.866, 8.691, 14.473], [4.376, 0.393, 22.727], [2.046, 2.05, 18.633], [7.183, 0.394, 22.66], [9.623, 0.392, 22.724], [9.814, 0.664, 17.726], [8.042, 9.495, 14.404], [7.186, 3.895, 22.673], [6.051, 7.329, 18.998], [5.806, 0.393, 21.195], [7.217, 2.15, 20.712], [-0.159, 3.848, 17.106], [9.945, 5.644, 20.911], [9.627, 3.891, 22.726], [3.235, 0.754, 17.922], [0.56, 0.393, 21.202], [8.474, 5.64, 22.298], [3.734, 4.087, 15.636], [8.252, 2.084, 14.474], [5.809, 7.393, 21.194], [7.634, 7.284, 16.827], [2.177, 5.646, 18.626], [0.683, 0.581, 19.11], [3.87, 8.94, 16.41], [1.968, 2.139, 20.72], [9.789, 2.937, 13.589], [4.69, 2.144, 20.907], [7.109, 2.05, 18.6], [8.668, 7.348, 19.128], [3.307, 3.744, 18.466], [6.157, 9.203, 17.317], [10.384, 3.601, 11.811], [0.548, 1.445, 13.693], [5.862, 0.487, 19.021], [5.562, 2.315, 17.094], [0.878, 7.177, 18.925], [7.26, 0.545, 14.976], [4.664, 4.087, 17.099], [1.084, 6.013, 14.8], [6.09, 5.375, 16.874], [7.911, 7.342, 14.685]]}, "run_times": ["melt and quench of 2 cells with the learned potential PET-MAD, 64 runs (156 atoms): 2,317 to 8,830 s each on 4 vCPUs (AMD EPYC, Intel Xeon).", "r²SCAN relaxation, 128 runs (156 atoms): 82 to 700 s each on 16 vCPUs (AMD EPYC, Intel Xeon).", "HSE06 single point, 4 runs (156 atoms): 394 to 645 s each on 16 vCPUs (AMD EPYC, Intel Xeon)."]}